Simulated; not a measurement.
{"formula": "Nd(OH)3", "space_group": "P6_3/m", "property": "Bader charges", "method": {"name": "r²SCAN, with Bader's analysis of the density", "program": "our DFT code", "known_error": "In our tests on ten compounds of lanthanides with 4f in the core, our DFT code's charge on the lanthanide was 0.03 to 0.08 e higher than VASP's, and no other element's differed by more."}, "notes": ["A Bader charge is not an oxidation state: in a salt it's usually smaller, and in an alloy it also counts how the atoms share the space.", "Our own script averages the atoms' charges, and gives any maximum of the density on a bond between two like atoms of a non-metal or metalloid to those atoms.", "The remaining notes are on the crystal's structure and ground state.", "Nd is calculated as trivalent, with its 4f electrons held in the core, so their moment and levels are left out. Its PAW file is pslibrary's, regenerated with an added f projector that was set by agreement with VASP.", "The gap in r²SCAN is usually too narrow, but the 4f levels that are left out, above all Pr's and Tb's, can really lie inside a wide gap, and make the real one narrower still."], "caution": "The crystal's structure or ground state is in some doubt; see the notes after the results.", "structure": {"cell": {"a": 6.446, "c": 3.727}, "sites": [["Nd", "2c", "1/3", "2/3", 0.25], ["O", "6h", 0.3926, 0.082, 0.25], ["H", "6h", 0.2752, 0.1326, 0.25]], "relaxed_in": "r²SCAN", "starting_structure": "a calculated one from the Materials Project"}, "values": {"mean_charges_e": {"Nd": 2.3, "O": -1.31, "H": 0.54}, "mean_basin_volumes_Å3": {"Nd": 15.5, "O": 14.1, "H": 3.1}}, "ground_state": {"method": "r²SCAN", "program": "our DFT code", "energy_above_hull_meV_per_atom": 0, "magnetic_order_without_4f_moments": "none"}, "notes_on_the_results": {"notes": ["The remaining notes are on the crystal's structure and ground state.", "Learned potentials relaxed some other structures of this formula and put them higher, and DFT didn't calculate them, so one may still be lower."]}, "run_times": {"this_property": ["Our DFT code, r²SCAN single point with Bader charges (14 atoms, 360 k-points): 13 s on 4 vCPUs (AMD EPYC)."]}}